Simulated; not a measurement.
{"formula": "Ba2CaB6O12", "space_group": "R-3", "property": "lattice thermal conductivity", "of": {"temperature_K": 600}, "method": {"name": "the phonons' Boltzmann equation with three-phonon, four-phonon and isotope scattering, and wave-like tunnelling between branches, on forces from r²SCAN", "program": "The DFT code, phono3py 4.13 and FourPhonon 1.3, with our own scripts for the force constants", "known_error": "In our tests near 300 K, some in PBEsol, crystals that were too anharmonic for this method or had imaginary modes came out at 0.3 to 4 times the measured value."}, "notes": ["An element's sites are numbered in the order in which the structure lists them.", "Wavevectors q are in the reciprocal axes of the conventional cell.", "The remaining notes are on the crystal's structure and ground state.", "The gap in r²SCAN is typically 20 to 30% too narrow, by our tests."], "caution": "Some of these results are doubtful; see the notes after them.", "structure": {"cell": {"a": 7.174, "c": 17.61}, "sites": [["Ba", "6c", 0, 0, 0.2084], ["Ca", "3a", 0, 0, 0], ["B", "18f", 0.0462, 0.218, 0.5839], ["O", "18f", 0.0009, 0.25, 0.9131], ["O", "18f", 0.0442, 0.2104, 0.4142]], "relaxed_in": "r²SCAN", "starting_structure": "a measured one from the Crystallography Open Database"}, "values": {"conductivity_W_per_m_K": null}, "ground_state": {"method": "r²SCAN", "program": "dft", "energy_above_hull_meV_per_atom": 0, "magnetic_order": "none"}, "notes_on_the_results": {"notes": ["The conductivity isn't settled, since the calculation gives its phonons a mean width of 12.2% of their frequencies, which is too wide for the method, whose limit is 8%. That width may be the method's error, since the crystal has stiff bonds, with phonons up to 1541 cm⁻¹, and where such bonds swing, as in a molecular ion, this method can overstate four-phonon scattering. Without four-phonon scattering, whose calculated rates are unsure once they are so high, the mean width would be 3.7%. The fitted force constants give no imaginary phonon.", "The solution itself came to 1.20 W/(m K), as a mean over directions. That and the figures below may be far off, and count as no values. In our tests, crystals that were too anharmonic mostly came out at 0.4 to 0.9 times their measured conductivities, but CuI at 4 times. The force constants were fitted to the forces in 68 randomly displaced supercells, with Born charges found by perturbation theory with r²SCAN.", "By direction, the solution came to 1.36 W/(m K) in the plane of a and b, and 0.89 along c.", "The heat capacity is 2.72 MJ/(m³ K). In displacements as large as classical thermal motion's, the cubic forces are 19% of the harmonic ones. The strongest bonds set that figure, which says little of a loosely held atom. Over all the modes, most of which carry little heat, the phonons' widths are on average 12.2% of their frequencies, and would be 3.7% without four-phonon scattering. Four-phonon collisions make 31% of the scattering of those that carry the heat.", "Half of the heat is carried by phonons below 49 cm⁻¹, and nine tenths below 130, in a spectrum that reaches 1541 and whose widest gap runs from 780 to 965. Half is carried by free paths of over 9.8 nm, in modes that hold 0.45% of the heat capacity. Half is carried by phonons that are faster than 2.9 km/s, and half by those that live longer than 2.4 ps. These medians follow whichever modes still carry the heat, so more scattering can raise them.", "By frequency, in steps of 25 cm⁻¹ from zero, the shares of the heat are 13, 39, 33, 3, 1, 1, 1, 2, 1 and 1%, with 5% above 250. By branch, counted from the lowest at each wavevector, the first 6 carry 20, 35, 30, 2, 1 and 1%, and the other 57 together 12%.", "These are the 8 modes with the largest shares of the heat on this mesh of 225 wavevectors, each with its number of equivalent wavevectors, its frequency, speed and lifetime, and their joint share: branch 3 at q = (0, 0, 1/3), ×2, 24 cm⁻¹, 3.8 km/s, 28 ps, 8.5%; branch 2 at q = (1/5, 0, 0), ×6, 40 cm⁻¹, 3.4 km/s, 6.0 ps, 8.4%; branch 3 at q = (1/5, 0, 0), ×6, 67 cm⁻¹, 5.3 km/s, 2.4 ps, 8.1%; branch 2 at q = (0, 1/5, 1/3), ×6, 38 cm⁻¹, 3.3 km/s, 5.0 ps, 5.4%; branch 2 at q = (1/5, 0, 1/3), ×6, 44 cm⁻¹, 3.2 km/s, 4.8 ps, 4.8%; branch 1 at q = (0, 1/5, 1/3), ×6, 28 cm⁻¹, 2.6 km/s, 6.6 ps, 4.5%; branch 3 at q = (0, 1/5, 1/3), ×6, 69 cm⁻¹, 4.4 km/s, 2.3 ps, 4.3%; branch 3 at q = (1/5, 0, 1/3), ×6, 66 cm⁻¹, 5.1 km/s, 1.6 ps, 3.9%. The modes nearest Γ also stand for the longer waves that the mesh misses, so their shares, and those of the lowest frequencies, depend on the mesh. The four-phonon rates are sampled at random, so the lifetime and share of a mode that is scattered mostly that way can be far off.", "It would be 40% higher without four-phonon scattering, the same with one isotope of each element, and the same by relaxation times. Tunnelling between modes gives 39% of it, or 0.47 W/(m K), which is left out of the shares of the heat above. Our own correction for the longest sound waves, which phono3py's mesh samples poorly, gives 12% of the conductivity. In grains of 100 nm, whose walls scatter every phonon, it is 1.10 W/(m K), or 92% as much. Of the heat in those grains, tunnelling aside, half is carried below 55 cm⁻¹ and nine tenths below 165, and the lowest three branches carry 83%. With the bulk crystal's tunnelling, the conductivity within such a grain is 1.28 W/(m K) along a, 1.28 along b and 0.74 along c. Tunnelling isn't calculated again for the mean values without four-phonon scattering, with one isotope of each element and in grains, but is held at 0.47 W/(m K).", "By the fitted force constants, the lowest optical mode at Γ is 91 cm⁻¹, moving the atoms mostly along c, with 98% of its kinetic energy on Ba; and the lowest mode of the waves that double the cell, at q = (1/2, 0, 1/2), is 44 cm⁻¹, moving the atoms mostly along c, with 63% of its kinetic energy on Ba and 26% on O (15% on O1 and 11% on O2).", "At 600 K its phonons are strongly damped. Heat then also shifts their frequencies, which is left out, and can change the value by a third or more. The widths and the four-phonon share may be too high, and the conductivity too low, since the crystal has stiff bonds, with phonons up to 1541 cm⁻¹, and where such bonds swing, as in a molecular ion, this method can overstate four-phonon scattering.", "A separate calculation of its harmonic spectrum, by frozen waves, found no imaginary mode at its own wavevectors."]}, "run_times": {"this_property": ["Drawing of randomly displaced supercells: 3 s on 4 vCPUs (AMD EPYC).", "r²SCAN single point, 46 runs: from 7 s (105 atoms, 2 k-points) to 21 s (105 atoms, 2×2×2 k-mesh) on 16 vCPUs (AMD EPYC), summing to 8.7 min.", "r²SCAN single point, 26 runs: from 13 s to 18 s (both of those: 63 atoms, 4 k-points) on 4 vCPUs (AMD EPYC), summing to 6.8 min.", "r²SCAN DFPT permittivity and Born charges with their ground state (21 atoms, 50 k-points, further k-points of its own for the field's response): 9 s on 16 vCPUs (AMD EPYC).", "phono3py and FourPhonon, phonon Boltzmann transport with three-phonon scattering and randomly sampled four-phonon processes, after a fit of force constants to given forces (21 atoms, 225 three-phonon q-points): 2.7 min on 16 vCPUs (AMD EPYC).", "Together these used 3.5 vCPU-hours."]}}